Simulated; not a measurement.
{"film": "amorphous Ga–Zn oxide (Ga:Zn = 1:2)", "defect": "one added H", "method": "Plane-wave PAW DFT in VASP 6.6.1, with the potentials In_d, Ga_d_GW, Zn, O and H, at 450 eV, in a periodic amorphous cell of about 72 metal atoms, made self-consistent at the one k-point (¼, ¼, ¼). Each run begins with a rough one in PBEsol, which in a charged cell gives a BRMIX warning, as it starts from neutral atoms. Every run is a single point at a structure that r²SCAN relaxed in our DFT code, in a cell that a learned potential had quenched. A defect's structure is a minimum from a search about one site. It needn't be the lowest there, nor its charge the stable one. The cell has one defect for about 100 O, and a uniform background cancels any charge. Its O are matched to the perfect film's by the least movement, which also names any vacant site, and a distance from the defect is from the nearest of that site and its H. r²SCAN and LAK are meta-GGAs, and HSE06 is a screened hybrid. A shift is a core electron's binding energy, as XPS sees it, less its element's mean in the perfect cell. An initial-state shift has no hole, and is that of the depth of r²SCAN's 1s level, for the metals too. A shift with the hole comes from the cost in total energy of taking an electron from one atom's O 1s, In 3d, Ga 2p or Zn 2p shell and out of the cell, while the valence electrons relax, without spin, and the atoms and the other core electrons are held. That cost less the 1s level's depth is set against its mean over eight O, or two atoms of that metal, drawn at random from the perfect cell, and the difference is added to the initial-state shift. A defect's cell is aligned with the perfect one on the levels of the half of the atoms that lie furthest from the defect. The atoms described are any hydroxyl's O, the nearest metal to any H on metal and, where electrons are trapped, the nearby metal or pair of metals whose spheres gain most s electrons in r²SCAN. Beside an H, those must also match the metals that hold the electrons in our DFT code. If that leaves no O or no metal, the most changed one is added, which is that within 4 Å whose 1s level the defect moves most, up or down. In, Ga and Zn count as bonded to O within 2.65, 2.35 and 2.5 Å, and to H within 2.45, 2.2 and 2.25, and H to O within 1.3.", "film's_making": "The film is modelled by 7 cubic, periodic and stoichiometric cells of 156 atoms, with no surface and no hydrogen of their own. A learned potential cooled each from a melt, at 30 K/ps from 1,900 to 700 K, at no pressure. Most compositions were cooled more slowly, but those like this one then tend to crystallise. 1 more of this film's cells was dropped for beginning to crystallise. r²SCAN relaxed the cells to zero pressure, though a cube keeps a shear stress of about 1 GPa, and aged them: it put a vacancy (neutral, and +2) or a proton at each O, or a hydride beside each metal atom, relaxed, undid that and relaxed again, and kept any form that was over 0.04 eV lower with no O–O or metal–metal bond. A wider search can still find lower ones. A sputtered or ALD film isn't made so, and its structure may differ.", "known_errors": "An initial-state shift can have the wrong sign beside a defect: in our first 450 or so defects, r²SCAN's hole added 0.4 to 1.0 eV at a hydroxyl, and took 0.3 to 1.0 eV from a metal with trapped electrons, 0.2 ± 0.1 from a hydride's metal and 0.1 ± 0.2 from an O beside a vacancy. Beside a charged defect that was alone, with no free carriers, the shifts would be roughly 0.2 eV higher for each positive charge and lower for each negative one, which can be 100% of them, and that isn't added. The few drawn atoms leave the zero of the shifts with a hole unsure by about 0.04 eV, or 8% of a shift of 0.5 eV. In five defects' cells, a cutoff of 600 eV or four k-points moved r²SCAN's shifts by at most 0.01 eV, or 2% of their mean size. Between gases, such shifts were within about 5% of those of PySCF with all electrons, though each metal had only two or three gases. No larger cell was tried, and no second code has repeated a film.", "lab_check": "Against hydroxyls' measured O 1s shifts in eight crystalline hydroxides and oxyhydroxides, r²SCAN's were 14% (0.16 eV) off on average, mostly too small, which passes our bar of 25%. LAK's and HSE06's were 12% off. In amorphous InGaZnO₄, ZnGa₂O₄ and ZnAl₂O₄, seven separations of O 1s from a metal's line, less the same in that metal's own oxide, were 92% (0.23 eV) off in r²SCAN, which misses that bar, though the sources themselves scatter by 0.1 to 0.3 eV. The shifts of metal–metal bonds in GaSe and InSe had the right sign and were 33% too small, but are too few for a test. No shift at a vacancy or a hydride was checked.", "series": "XPS shifts: added H atoms in amorphous Ga–Zn oxide (Ga:Zn = 1:2)", "cell": {"name": "cell 3, site 96", "atoms_with_no_defect": "Ga24 Zn48 O84", "side_Å": 12.61, "film's_density_g/cm³": 5.14}, "charge": "−1", "hydrogen_is": "H on metal", "atoms_within_4_Å_of_the_defect_or_described_below,_by_their_numbers_in_this_cell,_xyz_in_Å": "H 156: 0.00 0.00 0.00; Zn 37: -1.65 0.05 0.26; Zn 42: 1.66 0.42 0.43; Zn 27: 0.24 0.34 -2.66; O 121: 0.57 -1.47 -2.21; O 152: 1.30 2.26 0.88; O 127: -2.38 -1.66 -0.34; Zn 33: -1.10 -2.20 -1.65; O 96: -2.56 1.24 -1.07; O 84: 2.83 0.09 -1.16; O 154: 2.26 -0.56 2.00; O 116: -2.28 0.60 1.97; Zn 46: 0.71 3.12 -0.71; O 133: 1.03 2.09 -2.33; Zn 70: 2.42 -1.82 -1.41; Ga 8: -2.63 0.62 -2.86; Zn 60: -1.79 2.20 2.75", "about_this_form": ["This form came from a search for H on metal, which usually isn't the lowest at this charge: in r²SCAN a hydroxyl beside a metal–metal bond is often lower.", "The film doesn't go back once this defect is undone, so its changes include a lasting rearrangement."], "atoms": [{"line": "O 1s of atom 84", "is": "the most changed O within 4 Å", "neighbours_(and_how_many_O_each_metal_has)": "Ga at 1.86 Å (5 O), Zn at 1.96 Å (4 O), Zn at 2.00 Å (3 O)", "from_the_defect_Å": 3.05, "in_the_perfect_film": "Ga at 1.90 Å (5 O), Zn at 2.00 Å (4 O), Zn at 2.14 Å (4 O), Zn at 2.19 Å (5 O)", "moved_from_there_Å": 0.43, "initial-state_shift_in_r²SCAN_eV": -0.39, "of_which_the_change_from_the_perfect_film_eV": -0.26, "shift_with_the_hole_eV": {"r²SCAN": -0.58, "LAK": -0.58, "HSE06": -0.6}}, {"line": "Zn 2p of atom 37", "is": "the nearest metal to an H on metal", "neighbours": "O at 1.90, 1.96 and 2.00 Å; H at 1.67 Å; nearest metal Zn at 3.01 Å", "from_the_defect_Å": 1.67, "in_the_perfect_film": "O at 1.87, 1.92, 1.95 and 2.09 Å; nearest metal Zn at 2.95 Å", "moved_from_there_Å": 1.35, "initial-state_shift_in_r²SCAN_eV": -0.09, "of_which_the_change_from_the_perfect_film_eV": 0.42, "shift_with_the_hole_eV": {"r²SCAN": -0.42, "LAK": -0.46, "HSE06": -0.44}}], "other_atoms_within_4_Å": {"columns": "the atom (and its neighbours), its distance from the defect in Å, its initial-state shift in r²SCAN, and the change in that from the perfect film, in eV", "rows": ["Zn 42 (3 O and 1 H, was 4 O) 1.76 0.03 0.19", "Zn 27 (4 O, was 5 O) 2.70 0.35 0.31", "O 121 (Zn4) 2.72 -0.05 0.01", "O 152 (GaZn2) 2.75 -0.47 -0.07", "O 127 (Zn4) 2.93 -0.46 0.14", "Zn 33 (4 O) 2.96 -0.29 0.25", "O 96 (GaZn3) 3.04 -0.09 -0.07", "O 154 (GaZn2) 3.07 -0.26 0.03", "O 116 (Zn3) 3.07 -0.52 -0.04", "Zn 46 (4 O) 3.28 -0.32 0.11", "O 133 (GaZn3) 3.29 -0.22 0.14", "Zn 70 (4 O, was 5 O) 3.34 0.10 0.01", "Ga 8 (4 O) 3.94 -0.22 -0.04", "Zn 60 (4 O) 3.95 0.10 0.08"]}, "initial-state_shifts_in_r²SCAN_of_the_cell's_84_O": {"mean_change_from_the_perfect_film_of_the_8_within_4_Å_eV": -0.01, "greatest_eV": {"here": 0.98, "at_the_same_sites_in_the_perfect_film": 0.91}, "number_over_+0.8_eV": {"here": 6, "at_the_same_sites_in_the_perfect_film": 3}}, "rough_addition_to_the_shifts_beside_the_defect_if_it_were_alone,_with_no_background_or_free_carriers,_as_a_point_charge_in_the_film's_calculated_static_permittivity_eV": -0.25, "mean_seconds_for_one_hole_on_16_vCPUs,_with_the_last_two_starting_from_r²SCAN's_orbitals": {"the start in PBEsol": 283, "r²SCAN": 350, "LAK": 344, "HSE06": 2536}, "run_times": ["r²SCAN ground state, with core levels and field gradients, in VASP, 2 runs (156 to 157 atoms): 485 to 757 s each on 16 vCPUs (AMD EPYC, Intel Xeon).", "single points with a core hole in r²SCAN, then LAK, then HSE06, in VASP, 2 runs (157 atoms): 2,602 to 4,424 s each on 16 vCPUs (Intel Xeon).", "LAK ground state, with core levels and field gradients, in VASP (157 atoms): 579 s on 16 vCPUs (AMD EPYC).", "HSE06 ground state, with core levels and field gradients, in VASP (157 atoms): 2,036 s on 16 vCPUs (Intel Xeon)."]}